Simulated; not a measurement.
{"formula": "NpAmO5", "space_group": "C2/c", "property": "refractive index and optical absorption", "method": {"name": "r²SCAN by independent particles, moved to HSE06's gap, without excitons, local fields, phonons or spin–orbit coupling", "program": "dft", "known_error": "In our test on PbTe, whose gap spin–orbit coupling nearly closes, this method falsely made it a solar cell of 28% efficiency."}, "notes": ["Spin–orbit coupling, which is left out, splits a partly filled f shell, and may change the gap and this spectrum markedly.", "The onsets share the error of HSE06's gap. We have no test on such magnets, and in our tests on four magnetic dioxides of actinides HSE06 missed the measured gap by 0.3 eV on average.", "The remaining notes are on the crystal's structure and ground state.", "Nearly all the compounds of Am from which the hull is built are copies of like elements' compounds, so a missing competing phase is likelier than usual.", "A partly filled 5f shell has several states in r²SCAN, and a calculation can end in one that is up to 0.1 eV per atom above the lowest, with another gap and another ranking of the magnetic orders. In our tests against measurement, r²SCAN bound trivalent americium too weakly, by about 0.8 eV for each Am atom, and tetravalent by 0.4. So it can make americium divalent where it really isn't.", "The ground state's moments on neptunium and americium are the spins alone, without the orbital moments that spin–orbit coupling brings. The real moments on neptunium and americium, and their order, may be quite different, or they may vanish.", "The ground state's two gaps alone don't show whether spin–orbit coupling has inverted the bands.", "With spin–orbit coupling a gap in r²SCAN is usually too narrow, unless the bands are inverted, so it needn't be nearer the real one than the gap without.", "r²SCAN can choose the wrong magnetic order, or give one to a crystal that really has none."], "caution": "Some of these results are doubtful; see the notes after them.", "structure": {"cell": {"a": 9.133, "b": 6.594, "c": 8.007, "beta": 116.02}, "sites": [["Np", "4a", 0, 0, 0], ["Am", "4e", 0, 0.4656, 0.25], ["O", "4e", 0, 0.1018, 0.25], ["O", "8f", 0.009, 0.3059, 0.9668], ["O", "8f", 0.2416, 0.0186, 0.625]], "relaxed_in": "r²SCAN", "starting_structure": "a guess, made by putting other elements into another crystal's structure, with its cell estimated from like compounds, by learned potentials and a fit to DFT's volumes"}, "values": {"refractive_index_at_long_wavelengths": 2.37, "electronic_permittivity": 5.64, "refractive_index_at_589_nm": 2.65, "refractive_index_at_589_nm_by_polarisation": {"along b": 2.52, "at 21° from c": 2.67, "at 47° from a": 2.77}, "birefringence_at_long_wavelengths": 0.26, "birefringence_at_589_nm": 0.249, "abbe_number": null, "onset_of_direct_absorption_at_1_per_μm_eV": 2.09, "onset_above_band_gap_eV": 0.26, "onset_of_direct_absorption_at_10_per_μm_eV": 2.71, "direct_absorption_at_589_nm_per_μm": 1.6, "efficiency_of_an_ideal_solar_cell_0.5_μm_thick_by_direct_absorption_percent": 16.6}, "ground_state": {"method": "r²SCAN", "program": "dft", "energy_above_hull_meV_per_atom": 59, "magnetic_order": "ferrimagnetic", "kind_of_order_is_decided_in_this_method": false}, "notes_on_the_results": {"notes": ["Spin–orbit coupling takes much of r²SCAN's gap, so this spectrum, which lacks it, may be far from the real one.", "Every transition is moved up by 1.66 eV, which makes the least direct gap 2.09 eV, as in HSE06. The band gap in HSE06 is 1.83 eV, and without phonons nothing is absorbed between the two.", "The transition across r²SCAN's least direct gap, at Γ, is weak: its Kane energy 2|p|²/m is 0.03 eV, as a mean over polarisations. No transition at that point up to 3.0 eV higher has a mean Kane energy of 1 eV.", "Some polarisation reaches 1 per μm at 2.09 eV, and at 2.40 eV all of them do, a spread of 0.31 eV. The first polarisation lies perpendicular to the ab plane and the last perpendicular to the bc plane, 66° apart.", "Up to 9 eV, the mean ε₂, smoothed by 0.1 eV, has peaks of 1.9 at 2.7 eV, 5.9 at 4.3 eV, 5.7 at 5.4 eV and 5.2 at 7.0 eV.", "Light of 589 nm lies above the direct gap, so the index there is the real part of a complex one, which we haven't tested and which can change fast with the wavelength. The mean index rises by 0.1657 from 656 to 486 nm, for an Abbe number of 9.9, which doesn't count, since the crystal absorbs at or near those wavelengths.", "Sunlight (AM1.5G) offers 18.8 mA/cm² above the band gap of 1.83 eV, of which a film 500 nm thick on a mirror, with no reflection at its front, absorbs 11.9 by direct transitions. With only the radiative loss of a perfect absorber with that gap, a film's efficiency would be 16.6%. That is as uncertain as the absorption near the edge.", "The shift exceeds the gap that it corrects, so the strength of the absorption near the edge is uncertain. Where that absorption is strong, the index is uncertain too, even at long wavelengths. In a magnet one shift for all transitions is crude, and those within an ion's own shell, which colour many such crystals, are missing. With Np and Am, spin–orbit coupling could lower the edge by anything from almost nothing to about 1.2 eV, and no value from this spectrum is corrected for that. If p, d or f levels of Np and Am form a band edge, spin–orbit coupling mixes them, which can brighten a weak or forbidden transition, though not one that parity forbids, and can shrink the spread between polarisations. r²SCAN misplaces the f levels of Np and Am, so the transitions from or to them are unreliable.", "The remaining notes are on the crystal's structure and ground state.", "The magnetic order is undecided, since the lowest states are too close to rank with confidence.", "In rougher runs, whose k-points may differ, another magnetic order lies only 1.4 meV per Np or Am atom above the one that is given, and has a gap in r²SCAN that is about 0.4 eV wider.", "r²SCAN puts the filled 5f levels of neptunium and americium too high and the empty ones too low, so the real gap may be much wider than r²SCAN's, as it was by 1.5 to 2 eV in our tests of three dioxides."]}, "run_times": {"this_property": ["HSE06 single point with band energies, 2 runs (14 atoms, 45 k-points, bands at 6 k-points, spin-polarised): 4.0 to 14 min each on 16 vCPUs.", "PBEsol+U single point, 2 runs (14 atoms, 15 k-points, spin-polarised): 8 to 49 s each on 4 vCPUs (AMD EPYC).", "PBEsol+U search for the lowest filling of the orbitals (14 atoms, 15 k-points, spin-polarised, light settings): 45 s on 4 vCPUs (AMD EPYC).", "r²SCAN single point with independent-particle optics, 2 runs (14 atoms, 196 k-points, spin-polarised): 68 s (1 k-point for the optics, 65 empty bands) and 8.7 min (94 empty bands, k·p interpolation between the k-points) on 16 vCPUs (Intel Xeon).", "Together these used 7.4 vCPU-hours."]}}